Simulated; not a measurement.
{"formula": "W3MoTe2Se4S2", "space_group": "P3m1", "property": "relaxed structure and formation energy", "method": {"name": "r²SCAN+rVV10", "program": "our DFT code", "known_error": "On layered crystals in our tests, it missed measured formation enthalpies by 0.08 eV per atom and volumes by 1.9% on average. Its competing phases and elements may have used any of our builds. Put on one zero, their energies agreed within 0.13 meV per atom in nine of ten, but about one magnetic run in fifty ended in another state."}, "notes": ["The values with spin–orbit coupling rest on a further run, with no atom moved. All the others leave it out. In our tests on six compounds, our DFT code and VASP differed by 0.01 eV per atom on average in the coupling's effect on the formation energy.", "The hull is built from a list of measured and predicted phases of these elements, in the same method. Most of those were relaxed by a learned potential and then loosely by DFT, which in a few left the potential's cell as it was.", "In our tests the cohesive energies of 22 transition metals missed by 0.4 eV per atom on average, and a compound carries its elements' errors in proportion.", "A label such as W1 counts that element's sites, in the structure's order."], "caution": "Some of these results are doubtful; see the notes after them.", "structure": {"cell": {"a": 3.322, "c": 26.494}, "sites": [["W", "1a", 0, 0, 0], ["W", "1a", 0, 0, 0.4906], ["W", "1b", "1/3", "2/3", 0.738], ["Mo", "1b", "1/3", "2/3", 0.2521], ["Te", "1b", "1/3", "2/3", 0.0714], ["Te", "1b", "1/3", "2/3", 0.9286], ["Se", "1a", 0, 0, 0.6754], ["Se", "1a", 0, 0, 0.8005], ["Se", "1b", "1/3", "2/3", 0.428], ["Se", "1b", "1/3", "2/3", 0.5531], ["S", "1a", 0, 0, 0.1951], ["S", "1a", 0, 0, 0.3091]], "relaxed_in": "r²SCAN+rVV10", "before_relaxation": {"source": "a calculated one from the Alexandria database", "space_group": "P3m1", "cell": {"a": 3.344, "c": 29.134}, "sites": [["W", "1a", 0, 0, 0], ["W", "1a", 0, 0, 0.4931], ["W", "1b", "1/3", "2/3", 0.7439], ["Mo", "1b", "1/3", "2/3", 0.2487], ["Te", "1b", "1/3", "2/3", 0.0656], ["Te", "1b", "1/3", "2/3", 0.9344], ["Se", "1a", 0, 0, 0.6865], ["Se", "1a", 0, 0, 0.8014], ["Se", "1b", "1/3", "2/3", 0.4357], ["Se", "1b", "1/3", "2/3", 0.5506], ["S", "1a", 0, 0, 0.1967], ["S", "1a", 0, 0, 0.3008]]}}, "values": {"formation_energy_eV_per_atom": -0.532, "energy_above_hull_meV_per_atom": 80, "cohesive_energy_eV_per_atom": 4.96, "band_gap_eV": 0.0, "states_at_fermi_level_per_eV_per_atom": 0.06, "unenhanced_sommerfeld_coefficient_mJ_per_K2_per_mol_of_atoms": 0.15, "density_g_per_cm3": 8.41, "volume_Å3_per_atom": 21.1, "magnetic_order": "none", "formation_energy_with_spin_orbit_eV_per_atom": -0.513, "band_gap_with_spin_orbit_eV": 0.0, "states_at_fermi_level_with_spin_orbit_per_eV_per_atom": 0.08, "dimensions_of_bonding": 2, "is_polar": true, "nearest_neighbours_Å": {"Mo–S": 2.44, "W–Se": 2.53, "W–Te": 2.69}, "neighbours": {"W1": "6 Te at 2.69 Å and 6 W at 3.32 Å [WTe₆ trigonal prism]", "W2 and W3": "6 Se at 2.53 to 2.54 Å and 6 W at 3.32 Å [WSe₆ trigonal prism]", "Mo": "6 S at 2.44 Å and 6 Mo at 3.32 Å [MoS₆ trigonal prism]", "Te1 and Te2": "3 W at 2.69 Å", "Se1, Se2, Se3 and Se4": "3 W at 2.53 to 2.54 Å", "S1 and S2": "3 Mo at 2.44 Å"}, "lowest_mixture_of_other_formulas": [{"formula": "WSe2", "space_group": "P6_3/mmc", "share_of_atoms": 0.5, "formation_energy_eV_per_atom": -0.614, "structure_is_from": "the Materials Project"}, {"formula": "MoTe2", "space_group": "P6_3/mmc", "share_of_atoms": 0.25, "formation_energy_eV_per_atom": -0.306, "structure_is_from": "the Materials Project"}, {"formula": "WS2", "space_group": "P6_3/mmc", "share_of_atoms": 0.25, "formation_energy_eV_per_atom": -0.916, "structure_is_from": "the Materials Project"}], "energy_above_that_mixture_meV_per_atom": 80}, "notes_on_the_results": {"notes": ["DFT reaches this structure both by itself and after a learned potential has taken the relaxation's first steps. No distortion of lower symmetry was looked for, except any that an order of spins or orbitals brings, so the crystal may be unstable against one.", "The states at the Fermi level are averaged over about 0.1 eV. Its bands overlap so little that this average may be what gives it most of them, so they and the Sommerfeld coefficient are only rough.", "Through its 6 Te, W1 shares edges with 6 W. Through their 6 Se, W2 and W3 each share edges with 6 W. Through its 6 S, Mo shares edges with 6 Mo.", "The strongest bonds, judged by their lengths, form layers, and the shortest contact between those is Se–S at 3.69 Å.", "The formation energy is relative to bcc W, bcc Mo, trigonal Te, trigonal Se and orthorhombic S₈.", "Another structure of this formula, one from the Materials Project in space group P3m1 too but with its atoms arranged differently, lies 15 meV per atom below the crystal. That structure has a formation energy of −0.547 eV per atom and 21.0 Å³ per atom, and is listed with 12 atoms in its primitive cell. On its own mesh of k-points, that structure's gap is 0.1 eV in r²SCAN+rVV10 (a full calculation, which looks between those k-points, may find it up to 1 eV narrower, or closed).", "No lower state came from starting with parallel spins.", "It has no gap, as the valence and conduction bands overlap, by at least 0.04 eV.", "With spin–orbit coupling it has no gap, as the valence and conduction bands touch. Without it there is none, as they overlap by at least 0.04 eV.", "Its bands, in r²SCAN+rVV10, touch or overlap only slightly, and that functional can close a real gap."]}, "run_times": {"relaxation_and_ground_state": ["The learned potential PET-MAD, first guess at the structure, which DFT may not use (12 atoms): 12 s on 4 vCPUs (Intel Xeon).", "Our DFT code, r²SCAN+rVV10 single point, 4 runs (12 atoms): from 15 s (144 k-points, light settings) to 24 s (288 k-points) on 4 vCPUs (AMD EPYC), summing to 86 s.", "Our DFT code, r²SCAN+rVV10 single point, 2 runs (12 atoms, 144 k-points, spin-polarised, light settings): 10 to 12 s each on 16 vCPUs (AMD EPYC).", "Our DFT code, r²SCAN+rVV10 relaxation, 3 runs (12 atoms): from 14 s (81 k-points, 7 steps) to 20 s (225 k-points, 5 steps) on 16 vCPUs (AMD EPYC), summing to 48 s.", "Our DFT code, r²SCAN+rVV10 relaxation, 2 runs (12 atoms, 49 k-points): 12 s (2 steps) and 28 s (6 steps) on 4 vCPUs (AMD EPYC).", "Our DFT code, r²SCAN+rVV10 single point with band energies, 3 runs (12 atoms, 225 k-points): from 11 s (bands at 39 k-points) to 59 s (bands at 387 k-points) on 16 vCPUs (AMD EPYC), summing to 86 s.", "Our DFT code, r²SCAN+rVV10 single point with band energies (12 atoms, 225 k-points, bands at 11 k-points): 27 s on 4 vCPUs (AMD EPYC).", "Our DFT code, r²SCAN+rVV10 single point with density of states (12 atoms, 144 k-points, 1,152-point k-mesh for the density of states): 17 s on 16 vCPUs (AMD EPYC).", "Our DFT code, r²SCAN+rVV10+SOC single point with density of states (12 atoms, 144 k-points, 1,152-point k-mesh for the density of states): 3.9 min on 16 vCPUs (AMD EPYC).", "Our DFT code, r²SCAN+rVV10+SOC single point with band energies (12 atoms, 144 k-points, bands at 9 k-points): 20 s on 16 vCPUs (AMD EPYC).", "Together these used 2.1 vCPU-hours."]}}